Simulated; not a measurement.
{"step": "CH3CH(CH3)OH* → CH3CH(CH3)O* + H*", "covered_by": "PhEt*, 3 in the cell, or 1.7 a nm²", "abbreviations": {"PhEt": "ethylbenzene, C8H10"}, "face": "Mo(110)", "about": "Part of a network of reactions for the thermal atomic layer deposition of Mo on itself. The slab was cut from the crystal at rev-vdW-DF2's lattice (a = 3.149 Å), and is 6.7 Å thick, with its lowest 50% of atoms held. In rev-vdW-DF2's tests of this slab with Cl, CO and an adatom, a finer k-mesh than the energies' moved an energy of adsorption by up to 0.03 eV (1.5%), a wider cell (where the site was the same) by 0.02 eV (0.8%), and more held layers by 0.02 eV (0.9%), where the percentages are of those energies' mean size. ", "method": "Plane-wave PAW DFT in our DFT code. rev-vdW-DF2 made the structures and vibrations, from starts that learned potentials proposed, and r²SCAN+rVV10, optB88-vdW and RPBE are single points on those structures. optB88-vdW is close kin to rev-vdW-DF2, so their agreement shows little. RPBE has no dispersion, so it binds large fragments too weakly, to the slab and to each other. A star marks what is adsorbed. Energies are electronic, with no zero-point energy unless they say so. PET-MAD ran with D3 dispersion. The slab is Mo100, with its lowest 50 atoms held, in a cell of 1.75 nm² by 25 Å, with a dipole correction. Its k-mesh is 2×2 shifted for structures and 3×3 for energies, which are extrapolated from a Gaussian smearing of 0.2 eV. Each energy had a search for lower electronic states. rev-vdW-DF2's also tested for a magnet, and the other methods have spin only where it found one. In a bond or a structure the slab's atoms are marked (s) and the layer's (l), and z is from the slab's highest atom under the layer alone. Atoms count as bonded within 1.22 times the sum of their covalent radii plus 0.1 Å, and hollows of different stacking aren't told apart. Wavenumbers are with the slab held still, so by the reduced mass the stretch of a bond to one of its atoms is too low, by up to about half where that atom is much the lighter. The layer is held still too, so the stretch of a heavy atom's bond to one of its light atoms can be several times too low. The layer's copies are spectators, and whatever the equation names is added to them. Every structure has that same count, which stay whole on the slab but are arranged anew, and its energy is taken against the layer alone, as its own search arranged it, which needn't be the lowest way. What is added can squeeze the spectators into the rest of a small cell, which can cost more than on a wide face at this coverage. Only a metal atom that is added, bare or in a complex, may bond to spectators, and not if one of its ligands is their like. Any other bond to one counts as another species, and so as another step. Whether such a layer would form, or last at a process's temperature, isn't tested here. Each reactant and product is at its lowest found, in a cell of its own with the whole layer.", "the_layer_alone_in_rev-vdW-DF2": {"copies_by_their_bonds": {"C to 1 Mo (×3); C to 2 Mo (×2); C to 3 Mo": 3}}, "search": "The learned potential PET-MAD began 18 scans and 40 guesses with the bonds half made, tried tops in 64 further arrangements of the spectators, and refined the lowest. DFT tried 3 of its lowest paths, and a lower one may exist. Moves between sites, of the spectators too, are taken to be faster than the step.", "known_errors": ["Against 15 barriers of small molecules on Ru, Rh, Ir and NiAl, derived from measurements (three are those of functionals that match molecular beams, one of them RPBE), the mean absolute error was 0.41 eV (46% of the mean size) in rev-vdW-DF2, 0.50 (55%) in r²SCAN+rVV10, 0.35 (39%) in optB88-vdW and 0.16 (18%) in RPBE. On average rev-vdW-DF2 put the 7 from the gas 0.56 eV (77%) too low, the 5 splittings on the surface 0.29 eV (31%) too low and the 3 recombinations 0.28 eV (22%) too high. In rev-vdW-DF2, 29 differences between them of over 0.2 eV (0.87 on average) were 58% off, and 86% had the right sign. So rev-vdW-DF2 missed our pass mark (0.2 eV and 25%, with differences under 50% off and 85% right in sign). RPBE met it. Trends between faces are barely tested. No measured case had a halogen, a precursor or a large ligand, or was on Mo or a silicide.", "That check is of clean faces. Among spectators only two values were checked, water's binding among O on Ru and CO's barrier to burning among O on Rh (with 0.44 of a layer, against the measured 0.5), and the mean absolute error was 0.18 eV (20% of the mean size) in rev-vdW-DF2, 0.33 (37%) in r²SCAN+rVV10, 0.18 (21%) in optB88-vdW and 0.27 (30%) in RPBE. These are too few for a pass.", "A lower arrangement may exist. A fragment that is no step's reactant has seldom had such a start.", "Of 161 random states and tops on covered faces, a search twice as long from another seed found one lower by over 0.1 eV for 29 (18%), by 1.12 eV at most, and only a higher one for 25. It found one for 1 of the 2 that had none.", "In 14 random cases with no spin in the narrower cells, VASP's r²SCAN+rVV10 gave the saddles' heights over their two ends within 0.008 eV of this program's on average (1.0% of their mean size), and 0.04 eV at worst."], "outcome": "The top is a saddle that was converged on DFT's forces, with a negative curvature along its mode. DFT relaxations from its two sides gave the structures before and after it. Those could stop at 0.05 eV/Å, so either may be a shelf and no true minimum.", "top_above_the_reactants_eV": {"covered": {"rev-vdW-DF2": 0.26, "r²SCAN+rVV10": 0.25, "optB88-vdW": 0.29, "RPBE": 0.38, "range": "0.13 eV, 44% of their mean size (0.04 eV without RPBE)"}, "clean": {"rev-vdW-DF2": 0.28, "r²SCAN+rVV10": 0.29, "optB88-vdW": 0.3, "RPBE": 0.37}}, "top_above_the_free_molecule_eV": {"covered": {"rev-vdW-DF2": -0.57, "r²SCAN+rVV10": -0.67, "optB88-vdW": -0.65, "RPBE": 0.63, "range": "1.30 eV, 206% of their mean size (0.10 eV without RPBE)", "signs": "differ, but only by RPBE's"}, "clean": {"rev-vdW-DF2": -0.75, "r²SCAN+rVV10": -0.9, "optB88-vdW": -0.78, "RPBE": 0.24}}, "rise_of_the_top_from_the_clean_face_eV": {"rev-vdW-DF2": 0.18, "r²SCAN+rVV10": 0.23, "optB88-vdW": 0.13, "RPBE": 0.39, "range": "0.26 eV, 112% of their mean size (0.10 eV without RPBE)", "signs": "agree"}, "rates": {"about": "By transition-state theory, at kT/h over the highest in free energy of the top and the two sides, with no tunnelling, diffusion or count of equivalent paths. Where two fragments meet, a constant is per site, and is to be multiplied by both coverages. The adsorbate's atoms vibrate harmonically on a rigid slab, with imaginary modes and those under 50 cm⁻¹ raised to that, which understates the entropy of what is loosely bound. They leave out the layer's own vibrations and the entropy of its arrangements. The products apart have no energy here, so no rise to them is counted.", "°C": [200, 300, 400], "forward": {"rev-vdW-DF2_zero_point_change_to_the_top_eV": -0.17, "rev-vdW-DF2_prefactor_over_the_top_at_300_°C_per_s": "8.6e+12", "log10_rate_constant_per_s": {"rev-vdW-DF2": [12.0, 12.2, 12.3], "r²SCAN+rVV10": [12.0, 12.2, 12.4], "optB88-vdW": [11.6, 11.9, 12.1], "RPBE": [10.7, 11.1, 11.4], "range": [1.3, 1.1, 1.0], "range_without_RPBE": [0.4, 0.3, 0.3]}}, "from_the_gas": {"about": "Of an ideal gas that is trapped at every collision, and then either leaves or takes this step, on 15 sites a nm². It assumes a free way to where the path begins, which may be a ready hole in the layer, so the real chance may be orders of magnitude lower.", "collisions_per_site_and_s_at_10_Pa": [10000.0, 9500.0, 8700.0], "log10_chance_per_collision_if_the_way_in_is_free": {"rev-vdW-DF2": [0.0, 0.0, 0.0], "r²SCAN+rVV10": [0.0, 0.0, 0.0], "optB88-vdW": [0.0, 0.0, 0.0], "RPBE": [-9.4, -8.4, -7.6], "range": [9.4, 8.4, 7.6], "range_without_RPBE": [0.0, 0.0, 0.0]}}}, "in_rev-vdW-DF2": {"apart": {"CH3CH(CH3)OH*": "O to 1 Mo", "H*": "H to 3 Mo"}, "along_the_path": {"before": {"eV_against_the_top_on_the_structures_mesh": -0.14, "parting_O11–H12_Å": 1.0, "bonded": "O to 2 Mo"}, "top": {"eV_against_the_top_on_the_structures_mesh": 0.0, "parting_O11–H12_Å": 1.19, "bonded": "O to 2 Mo"}, "after": {"eV_against_the_top_on_the_structures_mesh": -1.78, "parting_O11–H12_Å": 2.79, "bonded": "O to 3 Mo; H to 3 Mo"}}, "at_the_top": {"bonds_to_the_slab_Å": {"O11–Mo(s)": [2.3, 2.31]}, "own_bonds_Å": {"C1–C5": 1.52, "C5–C7": 1.52, "C5–O11": 1.47, "O11–H12": 1.19}, "bader_charge_e": -0.4, "bader_charges_e": {"C1": 0.02, "C5": 0.43, "C7": 0.01, "O11": -1.08}, "work_function_eV": {"the_layer_alone": 3.58, "with_it": 3.39}, "wavenumbers_cm-1": "1139i 44 48 75 144 176 217 228 275 378 436 495 724 764 880 902 917 1073 1113 1146 1257 1300 1321 1341 1357 1409 1420 1431 1442 2893 2911 2933 2967 2993 3004 3011", "to_the_nearest_spectators_Å": ["H8–H(l) 2.45", "H3–H(l) 2.48", "H10–H(l) 2.94"], "structure_Å": "C1 0.00 0.00 3.74; H2 -0.89 -0.38 3.22; H3 0.01 1.10 3.66; H4 -0.06 -0.27 4.81; C5 1.25 -0.60 3.13; H6 2.16 -0.17 3.60; C7 1.29 -2.12 3.25; H8 2.19 -2.53 2.77; H9 1.28 -2.41 4.31; H10 0.40 -2.55 2.75; O11 1.33 -0.22 1.71; H12 0.83 0.80 1.38; Mo(s) -0.02 -0.55 -0.12; Mo(s) 2.73 -0.60 -0.09; H(l) 4.62 -2.59 2.48; H(l) -0.70 3.13 2.42; H(l) -2.06 -4.14 2.46"}}, "notes": ["Some of the clean face's values are from a cell of another width.", "In RPBE the reactant lies above the free molecule at this structure, so barriers and rates from that state mean little there."], "doubts": ["The barrier to getting through the layer from the gas has no estimate here, and may be what limits this step."], "run_times": ["a search for a fragment's layers with the learned potential PET-MAD (226 atoms): 3,383 s on 16 vCPUs (AMD EPYC).", "anneals by molecular dynamics, and relaxations with a learned potential, and not DFT (154 atoms): 136 s on one shared H100.", "relaxations with a learned potential, and not DFT (154 atoms): 2 s on one shared H100.", "rev-vdW-DF2 relaxation of a slab in our DFT code, 5 runs (154 atoms): 256 to 524 s each on 16 vCPUs (AMD EPYC, Intel Xeon).", "a run of our DFT code that needed more memory, 2 runs (154 to 166 atoms): 186 to 392 s each on 16 vCPUs (AMD EPYC, Intel Xeon).", "rev-vdW-DF2 single point on a slab in our DFT code, with a search for lower electronic states, 2 runs (154 to 166 atoms): 259 to 321 s each on 32 vCPUs (AMD EPYC).", "a search for a fragment's poses with the learned potential PET-MAD (112 atoms): 596 s on 16 vCPUs (AMD EPYC).", "a search for a step's saddles with the learned potential PET-MAD, 2 runs (112 to 166 atoms): 1,619 to 2,062 s each on 16 vCPUs (Intel Xeon).", "a search for a fragment's poses among spectators with the learned potential PET-MAD (166 atoms): 674 s on 16 vCPUs (AMD EPYC).", "rev-vdW-DF2 search for a saddle and its ends in our DFT code, with the learned potential PET-MAD choosing the steps (166 atoms): 6,583 s on 16 vCPUs (Intel Xeon).", "rev-vdW-DF2 single point on a slab in our DFT code, with a search for lower electronic states, 2 runs (154 atoms): 61 to 548 s each on 16 vCPUs (AMD EPYC).", "r²SCAN+rVV10 single point on a slab in our DFT code, with a search for lower electronic states, 2 runs (154 to 166 atoms): 332 to 452 s each on 16 vCPUs (AMD EPYC, Intel Xeon).", "optB88-vdW single point on a slab in our DFT code, with a search for lower electronic states, 2 runs (154 to 166 atoms): 117 to 210 s each on 16 vCPUs (AMD EPYC, Intel Xeon).", "RPBE single point on a slab in our DFT code, with a search for lower electronic states, 2 runs (154 to 166 atoms): 88 to 272 s each on 16 vCPUs (AMD EPYC, Intel Xeon).", "rev-vdW-DF2 force constants of an adsorbate by finite differences in our DFT code, 2 runs (166 atoms): 1,971 to 2,785 s each on 16 vCPUs (Intel Xeon)."]}